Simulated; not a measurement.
{"formula": "C14H8Cl2N4", "space_group": "P2_1/c", "property": "spin–orbit splittings at the band edges", "method": {"name": "r²SCAN with spin–orbit coupling", "program": "dft", "known_error": "In our tests on 11 semiconductors with no atom heavier than tellurium, r²SCAN's split-off energies were typically 5% under the measured ones (in Carrier and Wei, arXiv:cond-mat/0403409), while its gaps are usually too narrow, and its spin splittings have had only one test against measurement (Sakano et al., arXiv:1205.3005)."}, "notes": ["The bands, and so the gap, were made self-consistent with spin–orbit coupling, with no atom moved.", "The crystal has an inversion, which with time reversal keeps every level twofold, so no band's spins are split.", "Coordinates of k are in the reciprocal axes of the conventional cell."], "caution": "The crystal's structure or ground state is in some doubt; see the notes after the results.", "values": {"r²SCAN_gap_without_the_coupling_eV": 1.71, "r²SCAN_gap_with_the_coupling_eV": 1.71, "valence_top_at": "zone-boundary point k = (0.5, 0, 0)", "conduction_bottom_at": "near k = (0, 0.5, 0.33)", "valence_spin_splitting_meV": 0, "valence_spin_splitting_coefficient_α_eV_Å": 0, "conduction_spin_splitting_meV": 0, "conduction_spin_splitting_coefficient_α_eV_Å": 0}, "structure": {"cell": {"a": 3.673, "b": 13.864, "c": 12.055, "beta": 99.55}, "sites": [["C", "4e", 0.0336, 0.1952, 0.1003], ["C", "4e", 0.0426, 0.2394, 0.2042], ["C", "4e", 0.1649, 0.1019, 0.0937], ["C", "4e", 0.1769, 0.1889, 0.3015], ["C", "4e", 0.2906, 0.051, 0.1917], ["C", "4e", 0.295, 0.0931, 0.2975], ["C", "4e", 0.4095, 0.0423, 0.4043], ["H", "4e", 0.0573, 0.6875, 0.7918], ["H", "4e", 0.0778, 0.7342, 0.4757], ["H", "4e", 0.1723, 0.0685, 0.0131], ["H", "4e", 0.1841, 0.2219, 0.3833], ["N", "4e", 0.2857, 0.5479, 0.9152], ["N", "4e", 0.3783, 0.5911, 0.0126], ["Cl", "4e", 0.4597, 0.9354, 0.1787]], "relaxed_in": "r²SCAN+rVV10", "starting_structure": "a measured one from the Crystallography Open Database"}, "ground_state": {"method": "r²SCAN+rVV10", "program": "dft", "energy_above_hull_meV_per_atom": 416, "magnetic_order": "none"}, "notes_on_the_results": {"notes": ["Without the coupling, neither edge is a threefold level that lies clear of the other bands, so no split-off energy is given.", "The remaining notes are on the crystal's structure and ground state.", "Its volume ends 6% smaller than in the measured structure from which it began. The calculation leaves out thermal and zero-point expansion.", "In our tests on crystals of molecules, so narrow a gap in r²SCAN+rVV10 was typically 25 to 40% narrower than HSE06's, which may itself be too narrow."]}, "run_times": {"this_property": ["r²SCAN single point, 2 runs (56 atoms): 8 s (16 k-points) and 12 s (72 k-points) on 16 vCPUs (AMD EPYC).", "r²SCAN single point with band energies, 2 runs (56 atoms, 16 k-points): 9 s (bands at 36 k-points) and 14 s (bands at 55 k-points) on 16 vCPUs (AMD EPYC).", "r²SCAN+SOC single point with band energies (56 atoms, 16 k-points, with a search for the band edges over many further k-points): 27 s on 16 vCPUs (AMD EPYC).", "Together these used 19 vCPU-minutes."]}}